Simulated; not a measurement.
{"material": "GaSe-type GaInS₂ (S–In–Ga–S from the bottom) on SnSe₂, antiparallel", "series": ["One layer on SnSe₂, antiparallel, on a common lattice: the upper layer changes", "GaSe-type GaInS₂ (S–In–Ga–S from the bottom) on one layer, antiparallel, on a common lattice: the lower layer changes"], "method": "Plane-wave PAW DFT in VASP, with static nuclei and a dipole correction, for a free-standing stack. It's relaxed in r²SCAN+rVV10 at 480 eV and 12×12 k-points, and again in each of rev-vdW-DF2, optB86b-vdW and LDA, on that method's own lattice. The layers are strained to one lattice, at which their tensions cancel, so there is no moiré. HSE06-D3(BJ) gives single points on the r²SCAN+rVV10 structures, at 350 eV and 9×9 k-points. Levels are generalised Kohn–Sham ones, on the mesh and the lines of symmetry, or for HSE06 on its mesh and at the main method's edges and valleys. Spin–orbit coupling is left out unless it's named, and starts with spin were tried in r²SCAN+rVV10. Each layer's type of structure is assumed, and it may never have been made in that form. The whole upper layer is shifted along the cell's long diagonal, and at each shift only its mean place in the plane is held. Each stacking keeps its symmetry, which in the hollows is threefold. Barriers and stresses are read from a Fourier series through those energies and slopes. Real bilayers switch by moving their walls, so the barrier gives no coercive field. The FFT grids are set by hand, so that compared runs share them, and VASP warns wherever one is under its accurate size.", "definitions": "In the eclipsed stacking the facing anions lie over each other, and the hollow ones are a third and two thirds of the cell's long diagonal from it. A stacking's letters are its planes' sites from the bottom, with capitals for the anions and a space between layers. Two layers are parallel if the sites run the same way from the first plane of each to its second. The binding energy is against the layers alone on the same lattice, per area of one interface, and a spacing is between the facing planes of atoms. The potential's step is the electrostatic potential in the vacuum above less that below, and so is positive where the dipole points up. An electron's vacuum level is that much higher below than above. The polarisation is the dipole per area, which is ε₀ times the step. The moved electrons are those that cross the middle of a gap as the layers are put together.", "known_errors": ["Against measurements, r²SCAN+rVV10's mean absolute error, as a share of their mean, is 16% for the steps of BN's and four dichalcogenides' parallel stacks of 2 to 6 layers (chiefly Wang et al., arXiv:2108.07659, and Cao et al., arXiv:2407.20303; 14 values, mostly too low; 18% in changes between like cases, with 13 of 16 the right way; mark met); 2.8% for a BN bilayer's steps up to 1.7 GPa (arXiv:2609.30491; 5 values, mostly too high; 13% in changes between like cases, with 10 of 10 the right way; mark met); 6% for the splittings at K between the layers of WSe₂ (2 values; 36% in changes between like cases, with 1 of 1 the right way; mark met); 7% for bilayers' shear modes (10 values, mostly too low; 29% in changes between like cases, with 4 of 4 the right way; mark met); 6% for their breathing modes (7 values, mostly too low; 48% in changes between like cases, with 5 of 5 the right way; mark met); 51% for a shear wall's width in WS₂ (Weston et al., arXiv:1911.12664, who don't define it; 1 value, too high; mark missed); 0.3% for hexagonal layers' lattice constants, against their bulk crystals' (11 values, mostly too high; 2.2% in changes between like cases, with 53 of 53 the right way; mark met); 1.6% for the distances between layers' middles, against their bulk crystals' (13 values, mostly too high; 3.4% in changes between like cases, with 67 of 67 the right way; mark met). The marks are our own, and were set beforehand.", "Barriers and binding energies weren't checked against measurements. In an early sample of these bilayers, the bridge's energy differs from the RPA's by 6% (40 cases, and 30% at worst) in r²SCAN+rVV10, and by 77% (40 cases, mostly above, and 124% at worst) in HSE06-D3(BJ). Neither the RPA nor HSE06-D3(BJ) has its own spacings, on which that energy depends steeply.", "The LDA has no long-range dispersion. Its binding energies in an early sample of bilayers differ from r²SCAN+rVV10's by 34% (144 cases, mostly below, and 50% at worst).", "In an early sample, Quantum ESPRESSO differs from VASP by 7% (47 cases, mostly below, and at worst −9.9 against +1.9 mV) in the step, and 11% (56 cases, mostly below, and 18% at worst) in the bridge's energy. Each such percentage is the sum of the differences' sizes over the sum of the values'. A later case can differ by more than the sample's worst.", "A Janus layer's own step differs between the codes through Quantum ESPRESSO's potentials, which were made for PBE. In one MoSSe layer its step is 11% under VASP's with PseudoDojo's and 5% over with SG15's, while harder potentials move VASP's by under 2%.", "Band edges and gaps weren't checked against measurements. These methods' gaps, HSE06's included, are usually under a free layer's quasiparticle gap."], "layers_from_the_bottom": [{"layer": "SnSe₂", "structure": "octahedral (T)", "r²SCAN+rVV10": {"own_lattice_constant_A": 3.816, "strain_percent": -1.48, "size_of_its_own_step_V": 0.0}}, {"layer": "GaSe-type GaInS₂ (S–In–Ga–S from the bottom)", "structure": "of GaSe's type", "r²SCAN+rVV10": {"own_lattice_constant_A": 3.709, "strain_percent": 1.34, "size_of_its_own_step_V": 0.342}}], "symmetry": "The two hollow stackings aren't related by symmetry, so they can differ in energy, and their dipoles needn't be opposite.", "lattice_constant_A": {"r²SCAN+rVV10": 3.759, "rev-vdW-DF2": 3.783, "optB86b-vdW": 3.774, "LDA": 3.712}, "binding_energy_in_the_lower_hollow_meV_per_A2": {"r²SCAN+rVV10": 15.45, "LDA": 10.18}, "stackings": {"first hollow": {"sites": "AbC AccA", "spacing_A": {"r²SCAN+rVV10": 3.147, "rev-vdW-DF2": 3.055, "optB86b-vdW": 3.057, "LDA": 2.915}, "potential's_step_mV": {"r²SCAN+rVV10": 329.3, "rev-vdW-DF2": 270.2, "optB86b-vdW": 281.7, "LDA": 317.3, "HSE06-D3(BJ)": 351.1}, "upward_force_left_on_the_upper_layer_eV_per_A_per_cell": {"HSE06-D3(BJ)": -0.09}, "electrons_moved_up_1e12_per_cm2": {"r²SCAN+rVV10": [0.07]}, "shear_mode_of_rigid_layers_per_cm": {"r²SCAN+rVV10": 14.2, "rev-vdW-DF2": 14.2, "optB86b-vdW": 14.4, "LDA": 15.3}, "breathing_mode_of_rigid_layers_per_cm": {"r²SCAN+rVV10": 27.3, "rev-vdW-DF2": 27.6, "optB86b-vdW": 27.7, "LDA": 29.2}, "gap_eV": {"r²SCAN+rVV10": 1.036, "rev-vdW-DF2": 0.633, "rev-vdW-DF2 with spin–orbit coupling": 0.566, "optB86b-vdW": 0.645, "LDA": 0.605, "HSE06": 1.402}, "valence_and_conduction_edges_against_the_vacuum_above_eV": {"r²SCAN+rVV10": [-5.863, -4.826], "rev-vdW-DF2": [-5.753, -5.12], "rev-vdW-DF2 with spin–orbit coupling": [-5.673, -5.107], "optB86b-vdW": [-5.687, -5.042], "LDA": [-5.636, -5.031], "HSE06": [-6.042, -4.64]}, "their_places": {"r²SCAN+rVV10": ["0.24 of the way from Γ to M, with 100% and 0% on the layers from the bottom", "M, with 97% and 3% on the layers from the bottom"], "rev-vdW-DF2 with spin–orbit coupling": ["Γ, with 100% and 0% on the layers from the bottom", "M, with 96% and 4% on the layers from the bottom"], "HSE06": ["0.22 of the way from Γ to M, with 100% and 0% on the layers from the bottom", "M, with 97% and 3% on the layers from the bottom"]}}, "second hollow": {"sites": "AbC BaaB", "energy_over_the_first_hollow_meV_per_cell": {"r²SCAN+rVV10": 5.79, "optB86b-vdW": 5.18, "LDA": 9.11, "HSE06-D3(BJ)": 5.14}, "spacing_A": {"r²SCAN+rVV10": 3.152, "rev-vdW-DF2": 3.043, "optB86b-vdW": 3.054, "LDA": 2.906}, "potential's_step_mV": {"r²SCAN+rVV10": 309.8, "rev-vdW-DF2": 229.2, "optB86b-vdW": 244.5, "LDA": 266.3, "HSE06-D3(BJ)": 335.4}, "upward_force_left_on_the_upper_layer_eV_per_A_per_cell": {"HSE06-D3(BJ)": -0.086}, "electrons_moved_up_1e12_per_cm2": {"r²SCAN+rVV10": [0.82]}, "shear_mode_of_rigid_layers_per_cm": {"r²SCAN+rVV10": 13.5, "rev-vdW-DF2": 14.1, "optB86b-vdW": 14.0, "LDA": 14.8}, "breathing_mode_of_rigid_layers_per_cm": {"r²SCAN+rVV10": 26.0, "rev-vdW-DF2": 26.2, "optB86b-vdW": 26.2, "LDA": 26.7}, "gap_eV": {"r²SCAN+rVV10": 0.999, "rev-vdW-DF2": 0.59, "rev-vdW-DF2 with spin–orbit coupling": 0.524, "optB86b-vdW": 0.604, "LDA": 0.549, "HSE06": 1.371}, "valence_and_conduction_edges_against_the_vacuum_above_eV": {"r²SCAN+rVV10": [-5.882, -4.884], "rev-vdW-DF2": [-5.794, -5.204], "rev-vdW-DF2 with spin–orbit coupling": [-5.714, -5.19], "optB86b-vdW": [-5.724, -5.12], "LDA": [-5.686, -5.137], "HSE06": [-6.058, -4.688]}, "their_places": {"r²SCAN+rVV10": ["0.24 of the way from Γ to M, with 100% and 0% on the layers from the bottom", "M, with 98% and 2% on the layers from the bottom"], "rev-vdW-DF2 with spin–orbit coupling": ["Γ, with 100% and 0% on the layers from the bottom", "M, with 97% and 3% on the layers from the bottom"], "HSE06": ["0.22 of the way from Γ to M, with 100% and 0% on the layers from the bottom", "M, with 98% and 2% on the layers from the bottom"]}}, "bridge": {"sites": "midway between the hollows", "energy_over_the_first_hollow_meV_per_cell": {"r²SCAN+rVV10": 16.7, "LDA": 18.85, "HSE06-D3(BJ)": 23.9}, "spacing_A": {"r²SCAN+rVV10": 3.259, "LDA": 3.038}, "potential's_step_mV": {"r²SCAN+rVV10": 324.4, "LDA": 299.9, "HSE06-D3(BJ)": 348.4}, "upward_force_left_on_the_upper_layer_eV_per_A_per_cell": {"HSE06-D3(BJ)": -0.085}}, "eclipsed": {"sites": "AbC CbbC", "energy_over_the_first_hollow_meV_per_cell": {"r²SCAN+rVV10": 71.17, "optB86b-vdW": 74.61, "LDA": 65.06, "HSE06-D3(BJ)": 110.28}, "spacing_A": {"r²SCAN+rVV10": 3.789, "rev-vdW-DF2": 3.678, "optB86b-vdW": 3.675, "LDA": 3.615}, "potential's_step_mV": {"r²SCAN+rVV10": 343.8, "rev-vdW-DF2": 287.0, "optB86b-vdW": 301.0, "LDA": 330.5, "HSE06-D3(BJ)": 367.4}, "upward_force_left_on_the_upper_layer_eV_per_A_per_cell": {"HSE06-D3(BJ)": -0.075}}}, "sliding_between_the_hollows": {"change_in_the_step_from_the_first_to_the_second_mV": {"r²SCAN+rVV10": -19.5, "rev-vdW-DF2": -41.0, "optB86b-vdW": -37.2, "LDA": -51.0, "HSE06-D3(BJ)": -15.7}, "half_the_change_in_polarisation_pC_per_m": {"r²SCAN+rVV10": 0.086, "rev-vdW-DF2": 0.181, "optB86b-vdW": 0.165, "LDA": 0.226, "HSE06-D3(BJ)": 0.07}, "methods_agree_on_that_change's_sign": "yes", "methods_agree_on_the_lower_hollow": "yes", "barrier_from_the_lower_hollow_meV_per_cell": {"r²SCAN+rVV10": 16.91, "LDA": 19.6}, "barrier_from_the_lower_hollow_meV_per_A2": {"r²SCAN+rVV10": 1.382, "LDA": 1.642}, "barrier_from_the_higher_hollow_meV_per_cell": {"r²SCAN+rVV10": 11.12, "LDA": 10.49}, "largest_shear_stress_out_of_the_lower_hollow_MPa": {"r²SCAN+rVV10": 301.0, "optB86b-vdW": 295.0, "LDA": 331.0}}, "r²SCAN+rVV10_along_the_long_diagonal": {"shift_from_the_eclipsed_stacking_A": [0.0, 1.085, 2.17, 2.713, 3.255, 3.798, 4.341, 5.426], "energy_meV_per_cell": [71.17, 44.42, 0.0, 8.52, 16.7, 12.94, 5.79, 46.29], "spacing_A": [3.789, 3.506, 3.147, 3.203, 3.259, 3.218, 3.152, 3.52], "potential's_step_mV": [343.8, 335.8, 329.3, 328.6, 324.4, 316.3, 309.8, 332.6]}, "r²SCAN+rVV10_structure_in_the_first_hollow": {"cell_A": [[3.2554, -1.8795, 0.0], [3.2554, 1.8795, 0.0], [0.0, 0.0, 26.0]], "fractional_positions": {"Se": "0.0000 0.0000 0.2840; 0.6667 0.6667 0.4069", "Sn": "0.3333 0.3333 0.3455", "S": "0.0000 0.0000 0.5280; 0.0000 0.0000 0.7148", "In": "0.6667 0.6667 0.5755", "Ga": "0.6667 0.6667 0.6763"}}, "run_times": ["r²SCAN+rVV10 relaxation in VASP, 10 runs (3 to 4 atoms): 83 to 598 s each on 8 vCPUs (AMD EPYC, Intel Xeon).", "r²SCAN+rVV10 relaxation in VASP, 10 runs (4 to 7 atoms): 334 to 1,528 s each on 16 vCPUs (AMD EPYC, Intel Xeon).", "r²SCAN+rVV10 single point and bands in VASP, 2 runs (7 atoms): 253 to 328 s each on 32 vCPUs (AMD EPYC).", "r²SCAN+rVV10 single points in VASP, 2 runs (7 atoms): 912 to 921 s each on 16 vCPUs (AMD EPYC).", "rev-vdW-DF2 relaxation in VASP, 13 runs (3 to 7 atoms): 40 to 534 s each on 8 vCPUs (AMD EPYC, Intel Xeon).", "rev-vdW-DF2 relaxation in VASP, 5 runs (7 atoms): 312 to 450 s each on 16 vCPUs (AMD EPYC).", "rev-vdW-DF2 single point and bands in VASP, 2 runs (7 atoms): 168 to 231 s each on 16 vCPUs (AMD EPYC, Intel Xeon).", "rev-vdW-DF2 single point and bands with spin–orbit coupling in VASP, 2 runs (7 atoms): 655 to 761 s each on 32 vCPUs (AMD EPYC, Intel Xeon).", "rev-vdW-DF2 single points in VASP, 2 runs (7 atoms): 520 to 594 s each on 8 vCPUs (AMD EPYC).", "optB86b-vdW relaxation in VASP, 13 runs (3 to 7 atoms): 55 to 506 s each on 8 vCPUs (AMD EPYC, Intel Xeon).", "optB86b-vdW relaxation in VASP, 5 runs (7 atoms): 319 to 369 s each on 16 vCPUs (AMD EPYC, Intel Xeon).", "optB86b-vdW single point and bands in VASP, 2 runs (7 atoms): 245 to 355 s each on 16 vCPUs (AMD EPYC, Intel Xeon).", "optB86b-vdW single points in VASP, 2 runs (7 atoms): 621 to 860 s each on 8 vCPUs (AMD EPYC).", "LDA relaxation in VASP, 13 runs (3 to 7 atoms): 21 to 276 s each on 8 vCPUs (AMD EPYC, Intel Xeon).", "LDA relaxation in VASP, 5 runs (7 atoms): 282 to 416 s each on 16 vCPUs (AMD EPYC, Intel Xeon).", "LDA single point and bands in VASP, 2 runs (7 atoms): 168 to 173 s each on 16 vCPUs (AMD EPYC).", "LDA single points in VASP, 2 runs (7 atoms): 419 to 567 s each on 8 vCPUs (AMD EPYC).", "HSE06-D3(BJ) single point in VASP, 4 runs (7 atoms): 2,129 to 3,200 s each on 32 vCPUs (AMD EPYC).", "r²SCAN+rVV10 single points with spin in VASP, 2 runs (7 atoms): 849 to 929 s each on 16 vCPUs (AMD EPYC, Intel Xeon).", "r²SCAN+rVV10 single points of the layers, together and alone, in VASP, 2 runs (7 atoms): 358 to 411 s each on 16 vCPUs (AMD EPYC).", "r²SCAN+rVV10 relaxation in VASP (7 atoms): 821 s on 32 vCPUs (AMD EPYC)."]}